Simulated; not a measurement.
{"film": "amorphous In–Ga–Zn oxide (In:Ga:Zn = 5:1:6)", "defect": "one added H", "method": "Plane-wave PAW DFT in VASP 6.6.1, with the potentials In_d, Ga_d_GW, Zn, O and H, at 450 eV, in a periodic amorphous cell of about 72 metal atoms, made self-consistent at the one k-point (¼, ¼, ¼). Each run begins with a rough one in PBEsol, which in a charged cell gives a BRMIX warning, as it starts from neutral atoms. Every run is a single point at a structure that r²SCAN relaxed in our DFT code, in a cell that a learned potential had quenched. A defect's structure is a minimum from a search about one site. It needn't be the lowest there, nor its charge the stable one. The cell has one defect for about 100 O, and a uniform background cancels any charge. Its O are matched to the perfect film's by the least movement, which also names any vacant site, and a distance from the defect is from the nearest of that site and its H. The O K edge is the absorption of X-rays by one O's 1s electron, in the dipole approximation, as the mean of three polarisations. The cell is made self-consistent, without spin, with a whole 1s electron or half of one taken from that O and from the cell, in the meta-GGA r²SCAN or LAK. With that density held, the empty levels are found at four special k-points. A line's energy is its level, plus the cost in total energy of the whole hole in the same functional, plus one constant for each method, which puts crystalline ZnO's highest peak at 537.6 eV, the median of seven published spectra, which span 1.1 eV. Lines are Gaussians, 1 eV wide at half height, and there are no vibrations or excitations of a second electron. Everything is for 528 to 548 eV. The edge is where the cross-section first reaches 0.25 Mb, the mean energy is weighted by it, and a peak is a maximum that stands out by 3% of the highest. An initial-state shift is the depth of r²SCAN's 1s level with no hole, less the mean in the perfect cell. For that, the levels of the half of the atoms that lie furthest from the defect are aligned with the perfect cell's. The O is the hydroxyl's, or at a vacancy the one within 4 Å whose level the vacancy changes most, up or down. It's compared with the O at the same site of the perfect film. A film's spectrum would be the mean over all its O. The initial-state shifts aren't corrected for the charged defect's periodic images or background. In, Ga and Zn count as bonded to O within 2.65, 2.35 and 2.5 Å, and to H within 2.45, 2.2 and 2.25, and H to O within 1.3.", "film's_making": "The film is modelled by 7 cubic, periodic and stoichiometric cells of 162 atoms, with no surface and no hydrogen of their own. A learned potential cooled each from a melt, at 10 K/ps from 1,900 to 700 K, at no pressure. 1 more of this film's cells was dropped for beginning to crystallise. r²SCAN relaxed the cells to zero pressure, though a cube keeps a shear stress of about 1 GPa, and aged them: it put a vacancy (neutral, and +2) or a proton at each O, or a hydride beside each metal atom, relaxed, undid that and relaxed again, and kept any form that was over 0.04 eV lower with no O–O or metal–metal bond. A wider search can still find lower ones. A sputtered or ALD film isn't made so, and its structure may differ.", "known_errors": "At three sites in r²SCAN with a whole hole, a 3×3×3 mesh in place of the four k-points changed the cross-section by 1% on average, and moved the edge and peaks by at most 0.1 eV, though a faint peak can come or go. No larger cell was tried, and no second code has repeated a spectrum.", "lab_check": "Six measured peaks of crystalline β-Ga₂O₃, In₂O₃ and Mg(OH)₂ were compared with our nearest ones. On the scale that we had fixed beforehand, from the highest peaks of ZnO and MgO, r²SCAN's with a whole hole were 1.0 eV off on average, or 30% of the peaks' spacing, which misses our bar of 15%. That matched different peaks of MgO, so after seeing the spectra we set the scale here on ZnO alone. On it the miss is 0.5 eV (15%) with a whole hole in either functional, which is no fresh test. Half a hole does as well on the oxides, but gives no separate first peak in the hydroxide. The heights weren't checked, and we found no measured spectrum of a film like these or of a defect.", "series": "O K edges: added H atoms in amorphous In–Ga–Zn oxide (In:Ga:Zn = 5:1:6)", "cell": {"name": "cell 5, site 148", "atoms_with_no_defect": "In30 Ga6 Zn36 O90", "side_Å": 12.78, "film's_density_g/cm³": 6.14}, "charge": "+1", "hydrogen_is": "a hydroxyl", "atoms_within_4_Å_of_the_defect_or_described_below,_by_their_numbers_in_this_cell,_xyz_in_Å": "H 162: 0.00 0.00 0.00; O 111: -0.99 0.12 -0.12; O 132: 1.53 -0.19 0.35; Zn 70: -1.82 -1.00 1.25; Zn 63: -1.38 -0.68 -1.90; In 19: -1.10 2.30 -0.21; O 135: 0.50 -0.31 -2.56; Ga 34: 1.43 -1.01 2.01; O 143: -0.26 -1.79 2.20; In 22: 2.13 -1.45 -1.26; O 148: 0.62 2.70 0.82; In 26: 2.44 1.70 0.40; O 107: -1.24 2.08 -2.20; O 102: 1.27 -3.10 -0.03; O 122: 1.53 0.27 3.31; O 98: -2.79 0.17 2.37; O 152: 2.46 2.22 -1.68; O 79: -1.51 -2.68 -2.09; O 159: -3.04 -2.23 0.52; Zn 38: 0.94 2.16 3.13; In 1: 0.18 1.54 -3.64", "about_this_form": ["A wider search in r²SCAN has since found a lower form at this site and charge."], "O": "atom 111", "is": "a hydroxyl's O", "neighbours_(and_how_many_O_each_metal_has)": "Zn at 1.96 Å (4 O), Zn at 1.99 Å (4 O), In at 2.18 Å (4 O); H at 1.008 Å", "from_the_defect_Å": 1.01, "in_the_perfect_film": "Zn at 1.86 Å (4 O), Zn at 1.88 Å (4 O), In at 2.03 Å (4 O)", "moved_from_there_Å": 0.63, "initial-state_shift_in_r²SCAN_eV": 1.18, "of_which_the_change_from_the_perfect_film_eV": 1.61, "absorption_in_the_perfect_film": {"cross-section_in_Mb_at_every_0.5_eV_from_528_eV": {"r²SCAN, whole hole": "0.00 0.00 0.00 0.00 0.01 0.03 0.08 0.19 0.35 0.51 0.60 0.67 0.69 0.66 0.82 0.92 0.90 0.93 1.02 0.92 0.74 0.63 0.56 0.51 0.49 0.45 0.38 0.34 0.32 0.31 0.32 0.31 0.31 0.32 0.35 0.39 0.42 0.43 0.41 0.41 0.44", "r²SCAN, half a hole": "0.00 0.00 0.00 0.01 0.03 0.07 0.14 0.24 0.37 0.47 0.56 0.59 0.57 0.68 0.86 0.86 0.89 1.11 1.26 1.16 0.95 0.82 0.76 0.73 0.68 0.57 0.48 0.43 0.40 0.40 0.39 0.37 0.35 0.37 0.41 0.46 0.47 0.45 0.45 0.48 0.46", "LAK, whole hole": "0.00 0.00 0.00 0.00 0.01 0.03 0.09 0.21 0.38 0.54 0.62 0.69 0.70 0.68 0.81 0.87 0.83 0.87 0.98 0.89 0.72 0.61 0.53 0.48 0.47 0.44 0.37 0.33 0.30 0.30 0.30 0.30 0.30 0.31 0.34 0.37 0.41 0.42 0.40 0.41 0.43"}, "peaks_in_eV_(and_Mb)": {"r²SCAN, whole hole": "533.8 (0.69), 537.0 (1.02)", "r²SCAN, half a hole": "537.0 (1.26)", "LAK, whole hole": "533.8 (0.71), 535.4 (0.87), 537.0 (0.98)"}, "edge_eV": {"r²SCAN, whole hole": 531.71, "r²SCAN, half a hole": 531.53, "LAK, whole hole": 531.63}, "mean_energy_eV": {"r²SCAN, whole hole": 538.61, "r²SCAN, half a hole": 538.82, "LAK, whole hole": 538.53}}, "absorption_with_the_defect": {"cross-section_in_Mb_at_every_0.5_eV_from_528_eV": {"r²SCAN, whole hole": "0.00 0.00 0.00 0.00 0.00 0.00 0.00 0.00 0.00 0.01 0.05 0.15 0.29 0.45 0.54 0.61 0.70 0.81 1.01 1.16 1.17 1.22 1.45 1.58 1.45 0.99 0.65 0.61 0.57 0.49 0.46 0.45 0.40 0.34 0.31 0.28 0.25 0.24 0.26 0.29 0.32", "r²SCAN, half a hole": "0.00 0.00 0.00 0.00 0.00 0.00 0.00 0.00 0.01 0.04 0.10 0.18 0.28 0.35 0.42 0.50 0.55 0.69 0.92 1.02 1.07 1.11 1.04 0.96 1.06 1.28 1.35 1.41 1.25 0.96 0.81 0.70 0.58 0.50 0.43 0.35 0.31 0.31 0.33 0.37 0.37", "LAK, whole hole": "0.00 0.00 0.00 0.00 0.00 0.00 0.00 0.00 0.00 0.01 0.05 0.13 0.28 0.44 0.55 0.62 0.73 0.83 0.99 1.11 1.13 1.19 1.46 1.60 1.40 0.95 0.62 0.56 0.55 0.49 0.45 0.43 0.40 0.35 0.31 0.28 0.25 0.24 0.25 0.29 0.31"}, "peaks_in_eV_(and_Mb)": {"r²SCAN, whole hole": "539.5 (1.58)", "r²SCAN, half a hole": "538.5 (1.11), 541.5 (1.41)", "LAK, whole hole": "539.4 (1.60)"}, "edge_eV": {"r²SCAN, whole hole": 533.87, "r²SCAN, half a hole": 533.85, "LAK, whole hole": 533.91}, "mean_energy_eV": {"r²SCAN, whole hole": 539.63, "r²SCAN, half a hole": 540.36, "LAK, whole hole": 539.62}}, "change_from_the_perfect_film_eV": {"edge": {"r²SCAN, whole hole": 2.16, "r²SCAN, half a hole": 2.31, "LAK, whole hole": 2.28}, "mean energy": {"r²SCAN, whole hole": 1.03, "r²SCAN, half a hole": 1.53, "LAK, whole hole": 1.1}}, "run_times": ["r²SCAN ground state, with core levels and field gradients, in VASP, 2 runs (162 to 163 atoms): 504 to 736 s each on 16 vCPUs (AMD EPYC, Intel Xeon).", "r²SCAN single point with a core hole, and its absorption at that density, in VASP, 2 runs (162 to 163 atoms): 1,968 to 2,023 s each on 16 vCPUs (AMD EPYC, Intel Xeon).", "r²SCAN single point with half a core hole, and its absorption at that density, in VASP, 2 runs (162 to 163 atoms): 1,933 to 2,074 s each on 16 vCPUs (Intel Xeon).", "LAK single point with a core hole, and its absorption at that density, in VASP, 2 runs (162 to 163 atoms): 1,843 to 2,236 s each on 16 vCPUs (AMD EPYC).", "LAK ground state, with core levels and field gradients, in VASP, 2 runs (162 to 163 atoms): 728 to 944 s each on 16 vCPUs (AMD EPYC)."]}